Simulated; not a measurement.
{"formula": "LaN", "space_group": "P6_3mc", "property": "band gap", "method": {"name": "HSE06, without phonons or spin–orbit coupling, but for the values that name the coupling", "program": "dft", "known_error": "In our tests on 150 semiconductors to which it gave 1 to 4 eV, HSE06 missed the measured gap by 0.3 eV on average, and was up to about 1 eV too narrow in ionic ones."}, "caution": "The crystal's structure or ground state is in some doubt; see the notes after the results.", "values": {"band_gap_eV": 2.15, "gap_type": "indirect", "valence_top_at": "K", "conduction_bottom_at": "Γ", "least_direct_gap_eV": 2.43, "least_direct_gap_at": "K", "band_gap_with_spin_orbit_eV": 2.14}, "structure": {"cell": {"a": 4.157, "c": 5.857}, "sites": [["La", "2b", "1/3", "2/3", 0], ["N", "2b", "1/3", "2/3", 0.4207]], "relaxed_in": "r²SCAN", "starting_structure": "a calculated one from the Alexandria database"}, "ground_state": {"method": "r²SCAN", "program": "dft", "energy_above_hull_meV_per_atom": 26, "band_gap_eV": 1.45, "magnetic_order": "none"}, "notes_on_the_results": {"notes": ["The gap with spin–orbit coupling is HSE06's, less the 0.01 eV that the coupling takes from the gap in r²SCAN on this structure.", "The remaining notes are on the crystal's structure and ground state.", "The crystal lies 26 meV per atom above another structure of this formula, one from our own calculations in space group I4mm.", "Another structure of this formula, a measured one (COD 1537959) in space group Fm-3m, lies 15 meV per atom below the crystal."]}, "run_times": {"this_property": ["HSE06 single point with band energies (4 atoms, 245 k-points, bands at 4 k-points): 13 s on 16 vCPUs (AMD EPYC).", "r²SCAN+SOC single point with band energies (4 atoms, 144 k-points, with a search for the band edges over many further k-points): 7 s on 16 vCPUs (AMD EPYC).", "Together these used 5.3 vCPU-minutes.", "Of these, the runs added for a study of the band edges with spin–orbit coupling (methods run: r²SCAN+SOC) used 1.9 vCPU-minutes.", "A calculation may also rest on runs that weren't added for it."]}}